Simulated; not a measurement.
{"formula": "CuAl", "space_group": "P-6m2", "property": "relaxed structure and formation energy", "method": {"name": "r²SCAN", "program": "dft", "known_error": "On alloys and other crystals with few anions or none in our tests, it missed measured formation enthalpies by 0.05 eV per atom and volumes by 1.5% on average. Its competing phases and elements may have used any of our builds. Put on one zero, their energies agreed within 0.13 meV per atom in nine of ten, but about one magnetic run in fifty ended in another state."}, "notes": ["A learned potential took the relaxation's first steps, and DFT finished it. No distortion of lower symmetry was looked for, except any that an order of spins or orbitals brings, so the crystal may be unstable against one.", "The hull is built from a list of measured and predicted phases of these elements, in the same method. Most of those were relaxed by a learned potential and then loosely by DFT, which in a few left the potential's cell as it was.", "In our tests the cohesive energies of 22 transition metals missed by 0.4 eV per atom on average, and a compound carries its elements' errors in proportion.", "The states at the Fermi level are averaged over about 0.1 eV.", "The formation energy is relative to fcc Cu and fcc Al."], "values": {"formation_energy_eV_per_atom": -0.137, "energy_above_hull_meV_per_atom": 101, "cohesive_energy_eV_per_atom": 3.88, "band_gap_eV": 0.0, "states_at_fermi_level_per_eV_per_atom": 0.21, "unenhanced_sommerfeld_coefficient_mJ_per_K2_per_mol_of_atoms": 0.49, "density_g_per_cm3": 5.66, "volume_Å3_per_atom": 13.27, "magnetic_order": "none", "dimensions_of_bonding": 3, "is_polar": false, "nearest_neighbours_Å": {"Cu–Al": 2.57}, "neighbours": {"Cu": "6 Al at 2.57 Å and 6 Cu at 2.75 Å [anticuboctahedron]", "Al": "6 Cu at 2.57 Å and 6 Al at 2.75 Å [anticuboctahedron]"}, "lowest_mixture_of_other_formulas": [{"formula": "Cu11Al9", "space_group": "C2/m", "share_of_atoms": 0.769, "formation_energy_eV_per_atom": -0.23, "structure_is_by_analogy": true}, {"formula": "CuAl2", "space_group": "Fm-3m", "share_of_atoms": 0.231, "formation_energy_eV_per_atom": -0.211, "structure_is_from": "the Materials Project"}], "energy_above_that_mixture_meV_per_atom": 89}, "measured": ["Measured on CuAl (C2/m): band gap 0 eV (metallic, no gap).", "Measured on CuAl (body-centered orthorhombic): band gap 0 eV (metallic, no gap).", "Measured on CuAl (body-centered orthorhombic): density 5.13 g/cm³.", "Measured on CuAl (C2/m): formation enthalpy -9.5 kcal/mol (298 K).", "Measured on CuAl (C2/m): formation enthalpy -9.8 kcal/mol (298 K).", "Measured on AlCu (η2, C2/m): formation enthalpy -39.9 kJ/mol.", "Measured on AlCu (C2/m): volume 14.03 Å³/atom (diffraction)."], "structure": {"cell": {"a": 2.754, "c": 4.041}, "sites": [["Cu", "1a", 0, 0, 0], ["Al", "1d", "1/3", "2/3", 0.5]], "relaxed_in": "r²SCAN", "before_relaxation": {"source": "a calculated one from the Alexandria database", "space_group": "P-6m2", "cell": {"a": 2.799, "c": 4.047}, "sites": [["Cu", "1a", 0, 0, 0], ["Al", "1d", "1/3", "2/3", 0.5]]}}, "notes_on_the_results": {"notes": ["The crystal lies 101 meV per atom above another structure of this formula, a measured one (COD 9017528) in space group C2/m. That structure has a formation energy of −0.238 eV per atom and 13.7 Å³ per atom, and is listed with 10 atoms in its primitive cell. On its own mesh of k-points, that structure's gap is zero in r²SCAN.", "No lower state came from starting with parallel spins."]}, "run_times": {"relaxation_and_ground_state": ["The learned potential PET-MAD, first guess at the structure, which DFT may not use (2 atoms): 9 s on 4 vCPUs (Intel Xeon).", "r²SCAN single point, 4 runs (2 atoms): from 4 s (384 k-points, spin-polarised) to 5 s (2,475 k-points, spin-polarised, light settings) on 4 vCPUs (AMD EPYC), summing to 17 s.", "r²SCAN relaxation, 2 runs (2 atoms): 8 s (4,212 k-points, 6 steps) and 11 s (9,792 k-points, 4 steps) on 4 vCPUs (AMD EPYC).", "r²SCAN single point with band energies (2 atoms, 1,960 k-points, bands at 549 k-points): 4 s on 4 vCPUs (AMD EPYC).", "Together these used 3.3 vCPU-minutes."]}}